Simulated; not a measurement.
{"formula": "Sc2Ir2GaAl3", "space_group": "Cm", "property": "optical response and colour of a metal", "method": {"name": "r²SCAN", "program": "dft", "known_error": "In our tests on 21 metals, its reflectance near 633 nm missed the measured one by 4 percentage points in the median, but by 19 to 28 in copper, TiN and AuAl₂, and in an earlier test by 38 in VN."}, "notes": ["The spectrum is that of independent particles, without local fields or spin–orbit coupling. The free electrons' damping isn't calculated, but taken as 0.1 eV. The transitions between bands are smeared by 0.1 eV, and their lifetimes, which would smooth peaks and dips, are left out.", "A reflectance is a flat surface's at normal incidence, and the colour is that of its mirror reflection in daylight. They and ε are means over polarisations. The film is free-standing and has that mean ε, and the sunlight is AM1.5G. The sphere is far smaller than the wavelength, and a value for a range is a mean over photon energy.", "The lowest plasmon is taken as the first energy at which ε₁ rises through zero with an ε₂ under 2, or under 5 if that zero is sharp. The strongest peak of energy loss can lie far higher. Over 8 eV ε₁ often grazes zero, so the plasmon can be many eV wide, and another zero could have counted. Its energy hasn't been tested against measurement."], "structure": {"cell": {"a": 9.559, "b": 4.113, "c": 6.959, "beta": 90.29}, "sites": [["Sc", "2a", 0, 0, 0], ["Sc", "2a", 0.1446, 0, 0.5064], ["Ir", "2a", 0.2812, 0, 0], ["Ir", "2a", 0.8577, 0, 0.5024], ["Ga", "2a", 0.4365, 0, 0.7031], ["Al", "2a", 0.4226, 0, 0.3067], ["Al", "2a", 0.7171, 0, 0.1998], ["Al", "2a", 0.7164, 0, 0.8055]], "relaxed_in": "r²SCAN", "starting_structure": "a calculated one from the Open Quantum Materials Database"}, "values": {"unscreened_plasma_energy_of_free_electrons_eV": 4.31, "least_unscreened_plasma_energy_over_polarisations_eV": 3.93, "polarisation_of_plasmon_and_onset": "in the direction in which the crystal conducts best", "lowest_plasmon_eV": 17.58, "interband_onset_eV": null, "reflectance_percent": {"450 nm": 45, "550 nm": 53, "633 nm": 55, "650 nm": 56}, "permittivity_at_633_nm": {"ε1": -2.5, "ε2": 17}, "interband_ε2": {"0.5 eV": 48, "0.75 eV": 38, "1 eV": 33, "1.25 eV": 26, "1.5 eV": 25, "2 eV": 16, "3 eV": 13, "5 eV": 7.8}, "plasmonic_quality_−ε1/ε2_at_633_nm": 0.15, "colour_CIELAB": {"L*": 78, "a*": 0, "b*": 7, "C*": 7}, "sunlight_absorbed_by_an_opaque_piece_percent": 42, "daylight_through_a_10_nm_film_percent": 29, "width_of_hyperbolic_range_eV": 0.0, "absorption_of_a_small_sphere_in_water_um2_per_um3": {"400 to 700 nm": 18, "700 to 1350 nm": 5.3}, "mean_interband_ε2_from_800_to_2500_nm": 33}, "ground_state": {"method": "r²SCAN", "program": "dft", "energy_above_hull_meV_per_atom": 84, "magnetic_order": "none"}, "notes_on_the_results": {"notes": ["The free electrons' plasma energy is 4.31 eV (4.8 along b, 4.2 at 13° from c and 3.9 at 13° from a). The plasmon is given for light polarised in the direction in which the crystal conducts best. That polarisation's ε₁ first rises through zero at 2.74 eV, but with an ε₂ of 8.2 that is too damped to count as a plasmon. The lowest zero that is sharp, or has little loss, is the plasmon at 17.58 eV.", "For light polarised in the direction in which the crystal conducts best, the ε₂ of the transitions between bands is already over 1 at 0.3 eV, the lowest energy that is looked at, so no onset is given. A clear window, in which it stays under 1 just above the plasmon, is looked for only where the plasmon lies under 5 eV.", "At 633 nm, by axis, ε is −7.6 + 14i along b, −3.8 + 19i along c and 4.0 + 17i along a. Depending on the polarisation, the reflectance runs from 48 to 61%, a contrast of 13 points.", "The absorption of a small sphere of it in water has no strong, clear peak between 0.5 and 5 eV, but rises to 64 μm² per μm³ by 5 eV. The sphere's plasmon needs ε₁ near −3.5 and a small ε₂.", "From 1.22 eV to 5.95 eV, ε₁ is negative for one polarisation and positive for another. But to count as hyperbolic it has to be larger in size than ε₂ in both, and no such range is 0.05 eV wide. Within that stretch it comes nearest at 4.07 eV, where ε is −2.5 + 8.4i nearly perpendicular to the ab plane and 2.6 + 9.3i along b."]}, "run_times": {"this_property": ["r²SCAN single point with independent-particle optics (8 atoms, 480 k-points, 240-point k-mesh for the optics, 102 bands, k·p interpolation between the k-points): 98 s on 4 vCPUs (AMD EPYC)."]}}